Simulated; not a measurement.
{"formula": "Mn2VTe4", "space_group": "C2/m", "property": "plasma frequency and Fermi velocity", "method": {"name": "r²SCAN", "program": "The DFT code and BoltzTraP2 26.3.1", "known_error": "In our tests on 28 metals, its plasma frequencies missed the measured ones by 13% in the median and were mostly too high, most of all in the magnets Fe and FeSn, at 1.7 and 2.6 times the measured."}, "notes": ["BoltzTraP2 interpolated the bands from 2378 irreducible k-points. The sums over the Fermi surface are at 300 K, without spin–orbit coupling. The plasma frequency is Drude's, unscreened. All electrons are taken to have one mean free path λ, which isn't calculated. Correlations that make electrons heavier are left out.", "These are the figures of the magnetic order that is given, and can change much with that order.", "The remaining notes are on the crystal's structure and ground state.", "r²SCAN can give a metal moments that are too large, or that the real one lacks, and can choose the wrong order."], "structure": {"cell": {"a": 14.124, "b": 4.079, "c": 7.034, "beta": 118.29}, "sites": [["Mn", "4i", 0.2625, 0, 0.2828], ["V", "2a", 0, 0, 0], ["Te", "4i", 0.1128, 0, 0.4477], ["Te", "4i", 0.3694, 0, 0.0254]], "relaxed_in": "r²SCAN", "starting_structure": "a calculated one from the Alexandria database"}, "values": {"plasma_frequency_eV": 2.12, "rms_fermi_velocity_1e5_m_per_s": 3.38, "resistivity_times_mean_free_path_1e-16_ohm_m2": 40.3, "lowest_plasma_frequency_eV": 1.72, "highest_plasma_frequency_eV": 2.34, "resistivity_times_mean_free_path_along_best_axis_1e-16_ohm_m2": 33.0, "resistivity_times_mean_free_path_along_worst_axis_1e-16_ohm_m2": 59.6, "spin_polarisation_of_current_percent": 93}, "ground_state": {"method": "r²SCAN", "program": "dft", "energy_above_hull_meV_per_atom": 49, "magnetic_order": "ferromagnetic"}, "notes_on_the_results": {"notes": ["The plasma frequency is 2.34 eV at 19° from [101], 2.24 along b and 1.72 at 20° from c, with a root mean square of 2.12.", "The resistivity times λ is 33.0 × 10⁻¹⁶ Ω m² at 12° from the normal to the bc plane, 36.7 along b and 59.6 at 12° from c, with a harmonic mean of 40.3.", "The mean plasma frequency is 2.08 eV for the majority spin and 0.38 eV for the minority spin, which add in squares. In these sums the two spins have 0.38 and 0.01 states per eV and atom, with root-mean-square velocities of 3.35 and 5.27 × 10⁵ m/s. With one relaxation time, the current's spin polarisation is 93%, in favour of the majority spin."]}, "run_times": {"this_property": ["r²SCAN single point with band energies, 11 runs (7 atoms, 480 k-points, spin-polarised): from 27 s (bands at 137 k-points) to 41 s (bands at 595 k-points) on 16 vCPUs (AMD EPYC), summing to 6.5 min.", "BoltzTraP2, band interpolation and Boltzmann transport, 4 runs (7 atoms, 10 bands): from 5 s (137 irreducible k-points) to 47 s (2,378 irreducible k-points) on 4 vCPUs (AMD EPYC), summing to 68 s.", "Together these used 1.8 vCPU-hours."]}}